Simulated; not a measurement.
{"formula": "MnAg4Au3", "space_group": "C2/m", "property": "relaxed structure and formation energy", "method": {"name": "r²SCAN", "program": "dft", "known_error": "On magnetic metals in our tests, it missed measured formation enthalpies by 0.08 eV per atom and volumes by 2% on average. Its competing phases and elements may have used any of our builds. Put on one zero, their energies agreed within 0.13 meV per atom in nine of ten, but about one magnetic run in fifty ended in another state."}, "notes": ["A learned potential took the relaxation's first steps, and DFT finished it. No distortion of lower symmetry was looked for, except any that an order of spins or orbitals brings, so the crystal may be unstable against one.", "The values with spin–orbit coupling rest on a further run, with no atom moved and the spins started along c. All the others leave it out.", "The hull is built from a list of measured and predicted phases of these elements, in the same method. Most of those were relaxed by a learned potential and then loosely by DFT, which in a few left the potential's cell as it was.", "In our tests the cohesive energies of 22 transition metals missed by 0.4 eV per atom on average, and a compound carries its elements' errors in proportion.", "The states at the Fermi level are averaged over about 0.1 eV.", "A label such as Ag1 counts that element's sites, in the structure's order.", "The formation energy is relative to antiferromagnetic δ-Mn (lower in r²SCAN than its usual form), fcc Ag and fcc Au.", "Our list of phases has no other structure of this formula, so none was compared.", "r²SCAN can give a metal moments that are too large, or that the real one lacks, and can choose the wrong order."], "caution": "Some of these results are doubtful; see the notes after them.", "structure": {"cell": {"a": 19.766, "b": 2.906, "c": 4.945, "beta": 104.66}, "sites": [["Mn", "2a", 0, 0, 0], ["Ag", "4i", 0.1243, 0, 0.7866], ["Ag", "4i", 0.3772, 0, 0.7188], ["Au", "2d", 0, 0.5, 0.5], ["Au", "4i", 0.2497, 0, 0.2506]], "relaxed_in": "r²SCAN", "before_relaxation": {"source": "a calculated one from the Alexandria database", "space_group": "C2/m", "cell": {"a": 19.711, "b": 3.028, "c": 4.883, "beta": 104.18}, "sites": [["Mn", "2a", 0, 0, 0], ["Ag", "4i", 0.1241, 0, 0.7732], ["Ag", "4i", 0.3779, 0, 0.7328], ["Au", "2d", 0, 0.5, 0.5], ["Au", "4i", 0.2496, 0, 0.2507]]}}, "values": {"formation_energy_eV_per_atom": -0.06, "energy_above_hull_meV_per_atom": 85, "cohesive_energy_eV_per_atom": 3.18, "band_gap_eV": 0.0, "states_at_fermi_level_per_eV_per_atom": 0.35, "unenhanced_sommerfeld_coefficient_mJ_per_K2_per_mol_of_atoms": 0.81, "density_g_per_cm3": 13.02, "volume_Å3_per_atom": 17.18, "magnetic_order": "antiferromagnetic", "kind_of_order_is_decided_in_this_method": true, "net_moment_μB_per_formula_unit": 0.0, "formation_energy_with_spin_orbit_eV_per_atom": -0.063, "band_gap_with_spin_orbit_eV": 0.0, "states_at_fermi_level_with_spin_orbit_per_eV_per_atom": 0.35, "dimensions_of_bonding": 3, "is_polar": false, "nearest_neighbours_Å": {"Ag–Ag": 2.85, "Au–Au": 2.86, "Mn–Au": 2.87}, "neighbours": {"Mn": "4 Au at 2.87 Å, 6 Ag (4 at 2.87 and 2 at 2.91 Å) and 2 Mn at 2.91 Å [cuboctahedron]", "Ag1": "6 Ag (2 at 2.85, 2 at 2.88 and 2 at 2.91 Å), 5 Au (2 at 2.90, 1 at 2.92 and 2 at 2.93 Å) and 1 Mn at 2.91 Å [anticuboctahedron]", "Ag2": "6 Ag (2 at 2.85, 2 at 2.88 and 2 at 2.91 Å), 2 Mn at 2.87 Å and 4 Au (1 at 2.90, 2 at 2.94 and 1 at 2.96 Å) [anticuboctahedron]", "Au1": "4 Mn at 2.87 Å, 6 Ag at 2.90 Å and 2 Au at 2.91 Å [cuboctahedron]", "Au2": "6 Au (2 at 2.86, 2 at 2.88 and 2 at 2.91 Å) and 6 Ag at 2.92 to 2.96 Å [cuboctahedron]"}, "lowest_mixture_of_other_formulas": [{"formula": "Ag3Au", "space_group": "Pm-3m", "share_of_atoms": 0.667, "formation_energy_eV_per_atom": -0.059, "structure_is_from": "the Materials Project"}, {"formula": "Mn2Au3", "space_group": "I4/mmm", "share_of_atoms": 0.208, "formation_energy_eV_per_atom": -0.326, "structure_is_from": "Alexandria"}, {"formula": "MnAu2", "space_group": "I4/mmm", "share_of_atoms": 0.125, "formation_energy_eV_per_atom": -0.299, "structure_is_from": "the Materials Project"}], "energy_above_that_mixture_meV_per_atom": 85}, "notes_on_the_results": {"notes": ["In its magnetic order, a distortion strains the crystal by up to 0.2%, which is averaged out in the structure that is given."]}, "run_times": {"relaxation_and_ground_state": ["The learned potential PET-OMat, first guess at the structure, which DFT may not use (8 atoms): 6 s on 4 vCPUs (AMD EPYC).", "r²SCAN single point (8 atoms, 64 k-points, spin-polarised): 14 s on 4 vCPUs (AMD EPYC).", "r²SCAN single point, 17 runs (spin-polarised): from 9 s (8 atoms, 392 k-points, light settings) to 2.1 min (32 atoms, 160 k-points, light settings) on 16 vCPUs, summing to 8.3 min.", "r²SCAN relaxation, 3 runs (spin-polarised): from 28 s (8 atoms, 288 k-points, 5 steps) to 79 s (16 atoms, 320 k-points, 4 steps) on 16 vCPUs, summing to 2.8 min.", "r²SCAN single point with band energies (16 atoms, 320 k-points, bands at 430 k-points, spin-polarised): 1.9 min on 16 vCPUs (AMD EPYC).", "r²SCAN single point with density of states (16 atoms, 72 k-points, 576-point k-mesh for the density of states, spin-polarised): 62 s on 16 vCPUs (AMD EPYC).", "r²SCAN+SOC single point with density of states (16 atoms, 72 k-points, 576-point k-mesh for the density of states): 2.7 min on 16 vCPUs (AMD EPYC).", "Together these used 4.5 vCPU-hours."]}}